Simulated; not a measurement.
{"formula": "Pd8In2P", "space_group": "P4/mmm", "property": "electric field gradients and quadrupole couplings", "method": {"name": "r²SCAN", "program": "dft", "known_error": "In our tests on 74 crystals, 83 quadrupole couplings of various elements lay typically 10% from the measured ones, and within 25% four times in five, though small ones can be far off."}, "notes": ["The gradients are for atoms at rest. Vzz is the tensor's principal value of largest size. A coupling is the size of eQVzz/h, for the isotope's tabulated quadrupole moment Q (Stone, IAEA, INDC(NDS)-0833, 2021). A site's number counts its element's sites in the structure's order.", "Spin–orbit coupling is left out, which can move the gradients at and beside In. In our tests it moved some heavy elements' by next to nothing, and Bi's in Bi₂Se₃ by over half."], "caution": "Some of these results are doubtful; see the notes after them.", "structure": {"cell": {"a": 3.958, "c": 11.005}, "sites": [["Pd", "2e", 0, 0.5, 0.5], ["Pd", "2g", 0, 0, 0.3149], ["Pd", "4i", 0, 0.5, 0.1268], ["In", "2h", 0.5, 0.5, 0.3164], ["P", "1a", 0, 0, 0]], "relaxed_in": "r²SCAN", "starting_structure": "a guess, made by putting other elements into a structure that a learned potential had relaxed, and scaling its cell"}, "values": {"sites": {"Pd1": {"Vzz_1e21_V_per_m2": null}, "Pd2": {"Vzz_1e21_V_per_m2": null}, "Pd3": {"Vzz_1e21_V_per_m2": null}, "In": {"Vzz_1e21_V_per_m2": -0.11, "asymmetry": 0.0, "Vzz_axis": "along c", "isotope": "115In", "quadrupole_coupling_size_MHz": 1.96, "highest_NQR_line_MHz": 0.327}, "P": {"Vzz_1e21_V_per_m2": -0.06, "asymmetry": 0.0}}}, "ground_state": {"method": "r²SCAN", "program": "dft", "energy_above_hull_meV_per_atom": 6, "magnetic_order": "none"}, "notes_on_the_results": {"notes": ["In 10²¹ V/m², Vzz comes out as −5.01 (asymmetry 0.04) at Pd1, −5.89 (asymmetry 0.00) at Pd2 and −1.13 (asymmetry 0.32) at Pd3. That isn't given as a value, since it's what is left of large parts that cancel, on which our codes have disagreed.", "At In, a coarser mesh of k-points changes the gradient by 31%.", "By Löwdin's projections, In's p orbital along the axis of Vzz holds 0.71 electrons, and the two across it 0.67 each on average. These counts move charge from anions to cations, so they compare only between sites with like neighbours, and to about 0.03 electron. In our tests an imbalance of under 0.2 electron followed the gradient poorly.", "At P, a coarser mesh of k-points may change the gradient by up to a quarter, or by 0.04 × 10²¹ V/m² where it is small."]}, "run_times": {"this_property": ["r²SCAN single point with electric field gradients (11 atoms, 1,024 k-points): 6 s on 16 vCPUs (AMD EPYC).", "r²SCAN single point with electric field gradients (11 atoms, 486 k-points): 30 s on 4 vCPUs (Intel Xeon).", "r²SCAN single point (11 atoms, 486 k-points): 38 s on 4 vCPUs (Intel Xeon).", "Together these used 6.1 vCPU-minutes."]}}